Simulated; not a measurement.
{"formula": "Rb2Na(CO3)2", "space_group": "R-3m", "property": "plasma frequency and Fermi velocity", "method": {"name": "r²SCAN", "program": "The DFT code and BoltzTraP2 26.3.1", "known_error": "In our tests on 28 metals, its plasma frequencies missed the measured ones by 13% in the median and were mostly too high, most of all in the magnets Fe and FeSn, at 1.7 and 2.6 times the measured."}, "notes": ["BoltzTraP2 interpolated the bands from 366 irreducible k-points. The sums over the Fermi surface are at 300 K, without spin–orbit coupling. The plasma frequency is Drude's, unscreened. All electrons are taken to have one mean free path λ, which isn't calculated. Correlations that make electrons heavier are left out.", "These are the figures of the magnetic order that is given, and can change much with that order.", "The remaining notes are on the crystal's structure and ground state.", "r²SCAN can give a metal moments that are too large, or that the real one lacks, and can choose the wrong order."], "caution": "The crystal's structure or ground state is in some doubt; see the notes after the results.", "values": {"plasma_frequency_eV": 0.75, "rms_fermi_velocity_1e5_m_per_s": 0.65, "resistivity_times_mean_free_path_1e-16_ohm_m2": 59.7, "lowest_plasma_frequency_eV": 0.4, "highest_plasma_frequency_eV": 0.88, "resistivity_times_mean_free_path_along_best_axis_1e-16_ohm_m2": 44.3, "resistivity_times_mean_free_path_along_worst_axis_1e-16_ohm_m2": 194, "spin_polarisation_of_current_percent": -100}, "structure": {"cell": {"a": 5.631, "c": 17.622}, "sites": [["Rb", "6c", 0, 0, 0.2155], ["Na", "3a", 0, 0, 0], ["C", "6c", 0, 0, 0.4104], ["O", "18h", 0.1313, 0.8687, 0.5896]], "relaxed_in": "r²SCAN", "starting_structure": "a calculated one from the Alexandria database"}, "ground_state": {"method": "r²SCAN", "program": "dft", "energy_above_hull_meV_per_atom": 15, "magnetic_order": "ferromagnetic", "kind_of_order_is_decided_in_this_method": false}, "notes_on_the_results": {"notes": ["The plasma frequency is 0.88 eV in the ab plane and 0.40 along c, with a root mean square of 0.75.", "The resistivity times λ is 44.3 × 10⁻¹⁶ Ω m² in the ab plane and 194 along c, with a harmonic mean of 59.7.", "The mean plasma frequency is 0.00 eV for the majority spin and 0.75 eV for the minority spin, which add in squares. In these sums the two spins have 0.00 and 0.75 states per eV and atom. With one relaxation time, the current's spin polarisation is 100%, in favour of the minority spin.", "The remaining notes are on the crystal's structure and ground state.", "The magnetic order is undecided, since a rougher run with opposed spins, which are slight within the atomic spheres, ended near or below parallel spins and wasn't followed up.", "The ground state's Fermi level lies about 0.1 eV above a gap of about 0.4 eV, with 1 electron between them for every 11 atoms, and about 0.3 eV below a gap of about 5.2 eV, with 1 hole between them for every 11 atoms. The crystal's carriers and moments are those of holes in its anions' p bands. A functional without exact exchange spreads such holes too far, and so can a hybrid on the same symmetric structure. A real crystal would probably trap them, on single anions or in bonds between two, and not be a magnetic metal."]}, "run_times": {"this_property": ["r²SCAN single point with band energies, 5 runs (11 atoms, 675 k-points, spin-polarised): from 18 s (bands at 366 k-points) to 28 s (bands at 320 k-points) on 16 vCPUs (Intel Xeon), summing to 2.0 min.", "BoltzTraP2, band interpolation and Boltzmann transport, 3 runs (11 atoms, 2 bands): from 2 s (55 irreducible k-points) to 3 s (366 irreducible k-points) on 4 vCPUs (Intel Xeon), summing to 7 s.", "Together these used 32 vCPU-minutes."]}}